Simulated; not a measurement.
{"formula": "Ca2Pd3Au3", "space_group": "Pmmm", "property": "plasma frequency and Fermi velocity", "method": {"name": "r²SCAN", "program": "The DFT code and BoltzTraP2 26.3.1", "known_error": "In our tests on 28 metals, its plasma frequencies missed the measured ones by 13% in the median and were mostly too high, most of all in the magnets Fe and FeSn, at 1.7 and 2.6 times the measured."}, "notes": ["BoltzTraP2 interpolated the bands from 616 irreducible k-points. The sums over the Fermi surface are at 300 K, without spin–orbit coupling. The plasma frequency is Drude's, unscreened. All electrons are taken to have one mean free path λ, which isn't calculated. Correlations that make electrons heavier are left out."], "values": {"plasma_frequency_eV": 4.61, "rms_fermi_velocity_1e5_m_per_s": 9.44, "resistivity_times_mean_free_path_1e-16_ohm_m2": 22.7, "lowest_plasma_frequency_eV": 4.49, "highest_plasma_frequency_eV": 4.81, "resistivity_times_mean_free_path_along_best_axis_1e-16_ohm_m2": 21.1, "resistivity_times_mean_free_path_along_worst_axis_1e-16_ohm_m2": 25.3}, "structure": {"cell": {"a": 4.167, "b": 4.245, "c": 8.115}, "sites": [["Ca", "2q", 0, 0, 0.2432], ["Pd", "1b", 0.5, 0, 0], ["Pd", "1d", 0.5, 0, 0.5], ["Pd", "1e", 0, 0.5, 0], ["Au", "1g", 0, 0.5, 0.5], ["Au", "2t", 0.5, 0.5, 0.2441]], "relaxed_in": "r²SCAN", "starting_structure": "a calculated one from the Alexandria database"}, "ground_state": {"method": "r²SCAN", "program": "dft", "energy_above_hull_meV_per_atom": 8, "magnetic_order": "none"}, "notes_on_the_results": {"notes": ["The plasma frequency is 4.81 eV along a, 4.52 along b and 4.49 along c, with a root mean square of 4.61. On their own k-mesh, these sums have 0.16 states per eV and atom at the Fermi level.", "The resistivity times λ is 21.1 × 10⁻¹⁶ Ω m² along a, 22.2 along b and 25.3 along c, with a harmonic mean of 22.7."]}, "run_times": {"this_property": ["r²SCAN single point with band energies (8 atoms, 320 k-points, bands at 105 k-points): 27 s on 4 vCPUs (AMD EPYC).", "r²SCAN single point with band energies, 4 runs (8 atoms, 320 k-points): from 9 s (bands at 252 k-points) to 16 s (bands at 320 k-points) on 16 vCPUs (AMD EPYC), summing to 52 s.", "BoltzTraP2, band interpolation and Boltzmann transport, 3 runs (8 atoms, 4 bands): from 8 s (105 irreducible k-points) to 11 s (616 irreducible k-points) on 4 vCPUs (AMD EPYC), summing to 28 s.", "Together these used 18 vCPU-minutes."]}}